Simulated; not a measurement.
{"material": "amorphous SiO₂/largely crystalline HfO₂ with an oxide layer of 75% Nb and 25% Dy", "family": "dipole layers between amorphous silica and largely crystalline hafnia", "design": {"dopant": "Dy", "codopant": "Nb", "share": 75}, "added_cations_1e14_per_cm2": {"Dy": 1.81, "Nb": 5.44}, "method": "Learned potentials made this structure. NEP89 quenched the two films, and PET-MAD relaxed them, and then, with every mass set to 25 u, melted the middle of the stack at 5000 K, held it at 3200 K for 4.5 ps, cooled it to 1400 K in 9 ps and then to 100 K, and relaxed it. r²SCAN in our DFT code at 500 eV (PAW, Γ point, dipole correction) then relaxed it for up to 12 steps, towards 0.12 eV/Å. Atoms tagged 0 stayed where the potentials put them, and those tagged 2 moved as one body. The undoped stacks' and crystalline oxides' values were calculated beforehand in our DFT code, with the same PAW files. A threshold shift is the vacuum step of a blank, which is the same stack with a layer of HfO₂, less this stack's. The learned potential is poor for open 4f shells, so it melted Y in place of Dy, and only the DFT relaxation tells the two apart. There Dy is trivalent, with its 4f electrons held in the core, so their levels are left out of the gap.", "check_against_measurements": "This method missed its check: for six elements, differences between mean shifts were 0.32 V off, where 0.25 was allowed and predicting no change gives 0.44. That supports a large change's direction, and not its size. The other quantities are unchecked. Measured with Dy alone, in other stacks: about −0.25 V from a 1 nm cap, of which an unknown share reached the interface (Van Elshocht et al., Journal of Vacuum Science and Technology B 27, 209, 2009). No measured shift was compared for Nb.", "limits": "There is no silicon channel, gate metal or fixed charge, and the layer was put at the interface by hand. The potentials have no explicit long-range electrostatics. PET-MAD's energies favour large dipoles more than r²SCAN's do, so it probably exaggerates differences between layers. The slab's free faces can set its gap. The melt's height is fixed by an assumed volume for each oxide, which the added thickness mostly repeats.", "note": "This is one small glass. Its step scatters from glass to glass by 0.6 to 1.2 V, depending on the layer, so only the mean of many is a prediction. A state's shares are as our DFT code divides it among the atoms, and another division would give other shares.", "caution": "Some of these results are doubtful; see the notes after them.", "zero_of_the_shifts": "The blank only adds HfO₂ to HfO₂, which should shift nothing, yet its vacuum step lies 0.26 ± 0.05 V from that of the stack with no layer, for an unknown cause. So the zero of these shifts is unsure by about that much, and those from the blank were mostly more negative than the measured ones. This layer's mean shift is negative from the blank and positive from the stack with no layer, so the calculation doesn't show which way it moves a threshold.", "threshold_shift_of_all_cells_V": {"mean": -0.151, "standard_error": 0.07, "cells": 128, "mean_from_the_stack_with_no_layer": 0.113}, "r2SCAN": {"vacuum_step_hafnia_less_silica_eV": -2.773, "slab_gap_eV": 2.488, "highest_filled_state_shares": {"O": 0.96, "Si": 0.03, "Hf": 0.0, "Dy": 0.01, "Nb": 0.0}, "lowest_empty_state_shares": {"O": 0.32, "Si": 0.0, "Hf": 0.03, "Dy": 0.0, "Nb": 0.65}, "threshold_shift_V": 0.85, "largest_force_left_eV_per_angstrom": 0.053, "dopants": {"Dy": {"effective_coordination_number": 4.84, "oxygen_bond_angstrom": 2.267, "share_of_its_oxygens_on_Si": 0.7, "share_of_its_oxygens_on_Hf": 0.0}, "Nb": {"effective_coordination_number": 4.24, "oxygen_bond_angstrom": 1.899, "share_of_its_oxygens_on_Si": 0.23, "share_of_its_oxygens_on_Hf": 0.5}}, "Si_O_Si_bridges": 40, "oxygens_on_one_Si": 16, "O_O_bonds": 0}, "structure_from_the_learned_potentials": {"cell_angstrom": [10.5, 10.5, 30.0], "elements": "O O O O O Si O Si O O O O Si O Si O Si O Si O O O O Si O Si Si Si O Si O O O Si O Si Si O Si Si O O Si O O Si O Si O O O O O O O Si Si O O O O Si O O O O O O Si O O Si O O O O Hf O Hf Hf Hf Hf O O O O O O O Hf O O O O O O Hf O Hf Hf O O O O O O Hf O O O O Hf O Hf O O O Hf O Hf O O O O Hf O O O O O Hf Hf Hf O O Hf Hf O O Hf O Hf Hf Hf Dy O O O O O Dy O O O O Nb O O Nb Nb Nb O Nb O O Nb O O O O", "tags": "11101000101010011001111111101001000111111101001000110011101000000100001011211122222121222121112122121111212211212121222222112212221211111211211211111111111111111111111111", "positions_angstrom": [[5.777, 0.827, 10.576], [2.512, 7.67, 10.075], [5.854, 5.104, 12.036], [7.817, 4.798, 8.173], [10.089, 1.449, 12.244], [1.522, 1.25, 6.422], [5.402, 3.393, 7.916], [4.64, 0.647, 6.553], [4.24, 0.574, 12.676], [2.52, 8.545, 5.602], [4.172, 4.552, 9.954], [1.077, 5.396, 6.903], [5.066, 10.391, 9.51], [9.558, 6.74, 8.134], [8.636, 4.002, 7.017], [9.266, 1.198, 9.463], [3.547, 7.467, 11.336], [3.071, 0.876, 6.308], [10.462, 2.067, 8.776], [3.349, 8.601, 12.458], [0.061, 6.745, 11.984], [7.502, 6.818, 9.776], [7.381, 2.669, 12.224], [9.937, 5.26, 11.808], [1.463, 0.534, 17.205], [0.17, 7.832, 13.181], [3.967, 9.676, 13.536], [1.106, 8.886, 6.319], [7.301, 8.698, 11.657], [4.436, 5.568, 5.921], [0.708, 10.421, 5.859], [0.802, 2.634, 10.104], [4.964, 9.688, 5.92], [10.241, 6.297, 6.715], [1.336, 2.779, 5.816], [9.134, 7.126, 20.089], [4.34, 4.766, 11.526], [1.981, 1.952, 12.546], [3.572, 2.002, 12.873], [9.958, 0.169, 13.276], [3.324, 5.949, 11.956], [9.476, 5.097, 10.263], [2.011, 4.146, 6.449], [0.252, 9.376, 12.646], [1.316, 8.785, 7.946], [4.153, 4.334, 8.401], [0.04, 0.459, 14.809], [5.995, 3.208, 6.392], [0.04, 7.7, 5.937], [4.352, 5.691, 7.542], [0.048, 7.462, 19.371], [8.24, 9.732, 16.003], [7.597, 3.036, 6.286], [9.241, 5.176, 6.047], [3.446, 9.98, 9.685], [0.708, 2.533, 11.703], [6.549, 7.981, 10.415], [9.753, 3.099, 7.758], [5.09, 7.38, 10.837], [5.626, 4.54, 5.527], [3.855, 8.33, 7.841], [4.02, 8.399, 6.211], [4.667, 7.1, 5.475], [5.421, 1.825, 5.788], [1.115, 1.322, 7.967], [6.138, 9.128, 9.324], [2.792, 3.655, 7.802], [5.012, 0.698, 8.137], [2.661, 8.774, 8.863], [3.067, 4.83, 5.407], [4.152, 3.305, 12.177], [8.626, 5.834, 9.103], [10.045, 10.178, 18.73], [5.107, 4.495, 16.77], [2.148, 2.029, 24.592], [2.84, 10.15, 14.634], [5.722, 1.565, 19.238], [3.951, 0.309, 18.914], [7.398, 8.426, 24.165], [2.146, 5.84, 23.07], [0.398, 8.428, 24.167], [0.398, 3.176, 24.167], [7.398, 6.953, 22.777], [7.348, 0.148, 19.035], [0.397, 9.678, 22.582], [8.443, 4.225, 16.637], [0.398, 1.705, 22.777], [5.649, 7.281, 24.591], [0.398, 4.428, 22.584], [1.955, 1.229, 15.444], [9.146, 9.72, 24.538], [5.683, 3.017, 20.797], [2.048, 5.52, 20.879], [9.277, 1.706, 17.155], [9.147, 2.029, 24.591], [1.991, 0.26, 20.761], [3.898, 8.426, 24.168], [7.397, 1.704, 22.777], [7.303, 9.375, 20.507], [5.647, 5.84, 23.069], [9.108, 5.672, 20.811], [0.106, 8.616, 16.666], [0.681, 2.977, 15.733], [3.051, 2.382, 16.826], [2.147, 7.28, 24.593], [5.438, 8.384, 20.106], [5.647, 0.591, 23.066], [9.148, 7.279, 24.592], [6.25, 3.397, 14.759], [8.379, 10.448, 13.246], [3.896, 4.426, 22.586], [0.372, 9.417, 20.411], [7.397, 9.677, 22.581], [5.819, 6.639, 19.056], [3.896, 9.676, 22.584], [5.72, 5.589, 20.93], [2.145, 9.721, 24.541], [2.147, 0.591, 23.068], [0.398, 6.954, 22.778], [9.148, 0.592, 23.066], [5.648, 2.03, 24.592], [5.647, 4.472, 24.543], [5.63, 0.284, 20.954], [0.655, 4.948, 18.61], [7.398, 3.176, 24.167], [3.898, 1.704, 22.778], [0.403, 2.552, 18.778], [3.897, 6.953, 22.781], [7.395, 4.427, 22.584], [2.145, 4.471, 24.544], [7.384, 4.108, 20.451], [9.148, 5.84, 23.068], [1.968, 6.553, 19.017], [4.132, 2.886, 18.922], [9.205, 0.342, 20.972], [3.988, 4.218, 20.458], [3.811, 9.6, 20.476], [9.147, 4.47, 24.54], [3.909, 5.812, 19.073], [9.048, 1.499, 19.266], [5.648, 9.722, 24.54], [2.431, 1.699, 18.706], [0.549, 3.986, 20.44], [3.898, 3.176, 24.168], [7.377, 8.582, 13.969], [5.333, 9.144, 14.158], [0.044, 5.5, 16.138], [2.216, 6.938, 17.065], [7.081, 5.136, 18.765], [7.414, 2.643, 19.01], [7.825, 0.682, 11.066], [9.501, 7.703, 14.282], [7.743, 7.595, 19.387], [1.484, 7.418, 14.099], [9.163, 8.364, 21.15], [0.816, 7.14, 15.842], [2.259, 2.968, 20.491], [8.668, 5.085, 12.806], [9.741, 10.365, 16.67], [10.239, 3.737, 17.04], [6.832, 5.287, 16.351], [6.99, 5.954, 14.67], [4.839, 2.784, 16.068], [9.224, 3.096, 20.657], [5.727, 1.604, 17.066], [7.051, 4.158, 13.122], [2.306, 8.332, 19.999], [6.295, 6.904, 17.094], [3.621, 2.3, 14.495], [0.438, 4.051, 12.21]]}, "structure_after_r2SCAN": {"cell_angstrom": [10.5, 10.5, 30.0], "elements": "O O O O O Si O Si O O O O Si O Si O Si O Si O O O O Si O Si Si Si O Si O O O Si O Si Si O Si Si O O Si O O Si O Si O O O O O O O Si Si O O O O Si O O O O O O Si O O Si O O O O Hf O Hf Hf Hf Hf O O O O O O O Hf O O O O O O Hf O Hf Hf O O O O O O Hf O O O O Hf O Hf O O O Hf O Hf O O O O Hf O O O O O Hf Hf Hf O O Hf Hf O O Hf O Hf Hf Hf Dy O O O O O Dy O O O O Nb O O Nb Nb Nb O Nb O O Nb O O O O", "tags": "11101000101010011001111111101001000111111101001000110011101000000100001011211122222121222121112122121111212211212121222222112212221211111211211211111111111111111111111111", "positions_angstrom": [[5.728, 0.87, 10.578], [2.498, 7.666, 10.07], [5.85, 5.119, 12.018], [7.817, 4.798, 8.173], [10.021, 1.533, 12.201], [1.522, 1.25, 6.422], [5.402, 3.393, 7.916], [4.64, 0.647, 6.553], [4.182, 0.599, 12.625], [2.52, 8.545, 5.602], [4.17, 4.621, 9.941], [1.077, 5.396, 6.903], [5.048, 10.407, 9.513], [9.558, 6.74, 8.134], [8.636, 4.002, 7.017], [9.268, 1.203, 9.461], [3.533, 7.483, 11.326], [3.071, 0.876, 6.308], [10.462, 2.067, 8.776], [3.303, 8.632, 12.427], [0.009, 6.788, 11.906], [7.503, 6.826, 9.775], [7.36, 2.702, 12.219], [9.914, 5.285, 11.798], [1.269, 0.676, 17.072], [0.126, 7.909, 13.065], [3.89, 9.719, 13.503], [1.106, 8.886, 6.319], [7.269, 8.664, 11.677], [4.436, 5.568, 5.921], [0.708, 10.421, 5.859], [0.798, 2.674, 10.081], [4.964, 9.688, 5.92], [10.241, 6.297, 6.715], [1.336, 2.779, 5.816], [8.838, 7.31, 19.942], [4.333, 4.802, 11.508], [1.92, 1.963, 12.52], [3.522, 2.027, 12.791], [9.873, 0.219, 13.176], [3.328, 5.975, 11.982], [9.432, 5.066, 10.272], [2.011, 4.146, 6.449], [0.189, 9.451, 12.529], [1.316, 8.785, 7.946], [4.153, 4.334, 8.401], [-0.07, 0.515, 14.706], [5.995, 3.208, 6.392], [0.04, 7.7, 5.937], [4.352, 5.691, 7.542], [-0.236, 7.62, 19.247], [8.095, 9.81, 15.88], [7.597, 3.036, 6.286], [9.241, 5.176, 6.047], [3.441, 9.978, 9.69], [0.666, 2.583, 11.67], [6.541, 7.979, 10.41], [9.753, 3.099, 7.758], [5.07, 7.391, 10.816], [5.626, 4.54, 5.527], [3.855, 8.33, 7.841], [4.02, 8.399, 6.211], [4.667, 7.1, 5.475], [5.421, 1.825, 5.788], [1.115, 1.322, 7.967], [6.153, 9.168, 9.356], [2.792, 3.655, 7.802], [5.012, 0.698, 8.137], [2.661, 8.774, 8.863], [3.067, 4.83, 5.407], [4.107, 3.321, 12.098], [8.626, 5.834, 9.103], [9.787, 10.338, 18.602], [4.86, 4.714, 16.606], [1.852, 2.205, 24.436], [2.744, 10.234, 14.572], [5.447, 1.755, 19.116], [3.672, 0.518, 18.792], [7.102, 8.603, 24.009], [1.85, 6.016, 22.914], [0.101, 8.604, 24.011], [0.102, 3.352, 24.011], [7.102, 7.13, 22.621], [7.068, 0.337, 18.889], [0.101, 9.854, 22.426], [8.246, 4.396, 16.568], [0.102, 1.881, 22.621], [5.352, 7.458, 24.435], [0.102, 4.604, 22.428], [1.815, 1.331, 15.304], [8.849, 9.897, 24.382], [5.403, 3.204, 20.666], [1.764, 5.693, 20.74], [9.026, 1.816, 17.011], [8.85, 2.205, 24.435], [1.708, 0.421, 20.658], [3.602, 8.603, 24.012], [7.1, 1.88, 22.621], [7.022, 9.563, 20.348], [5.351, 6.016, 22.913], [8.791, 5.86, 20.665], [-0.074, 8.72, 16.588], [0.444, 3.054, 15.566], [2.811, 2.574, 16.672], [1.851, 7.456, 24.437], [5.142, 8.582, 19.926], [5.35, 0.767, 22.91], [8.851, 7.456, 24.436], [6.154, 3.557, 14.739], [8.304, 10.484, 13.157], [3.599, 4.602, 22.43], [0.099, 9.578, 20.272], [7.101, 9.854, 22.425], [5.518, 6.843, 18.879], [3.599, 9.853, 22.428], [5.447, 5.778, 20.775], [1.849, 9.898, 24.385], [1.85, 0.768, 22.912], [0.102, 7.131, 22.622], [8.851, 0.768, 22.91], [5.351, 2.207, 24.436], [5.35, 4.648, 24.387], [5.349, 0.461, 20.811], [0.42, 5.11, 18.476], [7.101, 3.352, 24.011], [3.601, 1.88, 22.622], [0.158, 2.71, 18.627], [3.601, 7.129, 22.625], [7.099, 4.603, 22.428], [1.848, 4.647, 24.388], [7.108, 4.301, 20.29], [8.852, 6.017, 22.912], [1.692, 6.732, 18.865], [3.889, 3.108, 18.752], [8.906, 0.523, 20.815], [3.717, 4.41, 20.302], [3.519, 9.783, 20.324], [8.851, 4.646, 24.384], [3.632, 6.0, 18.944], [8.769, 1.681, 19.094], [5.352, 9.898, 24.384], [2.187, 1.902, 18.528], [0.297, 4.144, 20.289], [3.601, 3.352, 24.012], [7.279, 8.617, 13.928], [5.243, 9.19, 14.143], [-0.1, 5.605, 15.99], [2.023, 7.076, 16.943], [6.779, 5.324, 18.597], [7.132, 2.831, 18.874], [7.782, 0.718, 11.007], [9.477, 7.792, 14.196], [7.451, 7.783, 19.242], [1.43, 7.514, 14.0], [8.87, 8.543, 21.009], [0.634, 7.273, 15.697], [2.011, 3.133, 20.341], [8.68, 5.111, 12.845], [9.576, 10.483, 16.549], [10.039, 3.874, 16.867], [6.618, 5.472, 16.258], [6.912, 6.146, 14.603], [4.641, 2.972, 15.971], [8.958, 3.285, 20.48], [5.481, 1.763, 16.964], [7.045, 4.19, 13.109], [2.02, 8.522, 19.83], [6.023, 7.106, 16.942], [3.548, 2.365, 14.402], [0.45, 4.102, 12.196]]}, "notes_on_the_results": {"known_limit": "Where our DFT code holds a lanthanide's 4f shell in the core, it uses pslibrary's PAW files with an added f projector. That projector was set by agreement with VASP, so a repeat in VASP isn't wholly independent. "}, "run_times": ["melt and quench of 2 cells with the learned potential PET-MAD, 64 runs (170 atoms): 2,602 to 6,623 s each on 4 vCPUs (AMD EPYC, Intel Xeon).", "r²SCAN relaxation in our DFT code, 128 runs (170 atoms): 112 to 731 s each on 16 vCPUs (AMD EPYC, Intel Xeon).", "HSE06 single point in our DFT code, 4 runs (170 atoms): 587 to 910 s each on 16 vCPUs (AMD EPYC, Intel Xeon)."]}